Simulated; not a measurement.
{"formula": "Rb2Mg2BiAs", "space_group": "P4mm", "property": "electric field gradients and quadrupole couplings", "method": {"name": "r²SCAN+rVV10", "program": "dft", "known_error": "In our tests on 74 crystals, 83 quadrupole couplings of various elements lay typically 10% from the measured ones, and within 25% four times in five, though small ones can be far off."}, "notes": ["The gradients are for atoms at rest. Vzz is the tensor's principal value of largest size. A coupling is the size of eQVzz/h, for the isotope's tabulated quadrupole moment Q (Stone, IAEA, INDC(NDS)-0833, 2021, and for Bi arXiv:2503.19488). A site's number counts its element's sites in the structure's order. The gradients are calculated with harder PAW data than usual, which can change the gradients at elements other than Bi by about a tenth.", "Spin–orbit coupling is left out, which can move the gradients at and beside Bi. In our tests it moved some heavy elements' by next to nothing, and Bi's in Bi₂Se₃ by over half.", "The remaining notes are on the crystal's structure and ground state.", "The ground state's two gaps alone don't show whether spin–orbit coupling has inverted the bands.", "Without spin–orbit coupling, the gap in r²SCAN+rVV10 of a compound of Pb, Bi or Po can be far wider than the real one, as it is in PbTe and Bi₂Te₃.", "With spin–orbit coupling a gap in r²SCAN+rVV10 is usually too narrow, unless the bands are inverted, so it needn't be nearer the real one than the gap without."], "caution": "Some of these results are doubtful; see the notes after them.", "structure": {"cell": {"a": 4.758, "c": 8.366}, "sites": [["Rb", "1a", 0, 0, 0], ["Rb", "1b", 0.5, 0.5, 0.2849], ["Mg", "2c", 0.5, 0, 0.6624], ["Bi", "1a", 0, 0, 0.4561], ["As", "1b", 0.5, 0.5, 0.8328]], "relaxed_in": "r²SCAN+rVV10", "starting_structure": "a calculated one from the Open Quantum Materials Database"}, "values": {"sites": {"Rb1": {"Vzz_1e21_V_per_m2": 0.7, "asymmetry": 0.0, "isotope": "87Rb", "quadrupole_coupling_size_MHz": 2.25, "highest_NQR_line_MHz": 1.12}, "Rb2": {"Vzz_1e21_V_per_m2": 0.42, "asymmetry": 0.0, "isotope": "87Rb", "quadrupole_coupling_size_MHz": 1.35, "highest_NQR_line_MHz": 0.673}, "Mg": {"Vzz_1e21_V_per_m2": 0.49, "asymmetry": 0.85, "isotope": "25Mg", "quadrupole_coupling_size_MHz": 2.35, "highest_NQR_line_MHz": 0.638}, "Bi": {"Vzz_1e21_V_per_m2": 15.9, "asymmetry": 0.0, "Vzz_axis": "along c", "isotope": "209Bi", "quadrupole_coupling_size_MHz": 163, "highest_NQR_line_MHz": 27.1}, "As": {"Vzz_1e21_V_per_m2": -2.04, "asymmetry": 0.0, "isotope": "75As", "quadrupole_coupling_size_MHz": 15.3, "highest_NQR_line_MHz": 7.66}}}, "ground_state": {"method": "r²SCAN+rVV10", "program": "dft", "energy_above_hull_meV_per_atom": 25, "magnetic_order": "none"}, "notes_on_the_results": {"notes": ["By Löwdin's projections, Bi's p orbital along the axis of Vzz holds 1.61 electrons, and the two across it 1.64 each on average. These counts move charge from anions to cations, so they compare only between sites with like neighbours, and to about 0.03 electron. In our tests an imbalance of under 0.2 electron followed the gradient poorly.", "Where the asymmetry is near 1, Vzz's sign and axis say little."]}, "run_times": {"this_property": ["r²SCAN+rVV10 single point with electric field gradients (6 atoms, 192 k-points, 800 eV cutoff): 37 s on 4 vCPUs (Intel Xeon).", "r²SCAN+rVV10 single point (6 atoms, 192 k-points): 23 s on 4 vCPUs (Intel Xeon).", "Together these used 4.0 vCPU-minutes."]}}